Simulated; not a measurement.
{"formula": "C24H24O18Yb2", "space_group": "P-1", "property": "effective masses", "method": {"name": "r²SCAN+rVV10 without spin–orbit coupling or phonons, as the bare bands' conductivity masses, averaged over each edge's carriers at 300 K", "program": "The DFT code and BoltzTraP2 26.3.1"}, "notes": ["A carrier's mass is the harmonic mean over directions.", "The distance to the next band is the least at one k-point, among the states within 0.1 eV of the edge.", "A density-of-states mass is that of one band with both spins which would hold as many carriers.", "Spin–orbit coupling on its heavy atoms can change the masses markedly.", "The moments are held in their order, which a real crystal may have lost at 300 K. Another order, even of nearly the same energy, can halve or double a heavy mass.", "Values are capped at 50 mₑ. A heavier mass is only rough, and the interpolation's noise can make it far too light.", "Coordinates of k are in the reciprocal axes of the conventional cell.", "The remaining notes are on the crystal's structure and ground state.", "r²SCAN binds trivalent Yb too weakly, by about 0.6 eV for each Yb atom beyond its usual error, and divalent YbCl₂ by 0.4, in our tests against measurement. It also puts Yb's filled 4f levels too high, which narrows the gap of a compound of divalent Yb or closes it.", "Beside the open 4f shell of trivalent Ce, Eu or Yb, the gap in r²SCAN+rVV10 usually opens at the 4f levels, and was 4 to 8 times too narrow in our tests on five oxides.", "r²SCAN+rVV10 can choose the wrong magnetic order, or give one to a crystal that really has none."], "caution": "Some of these results are doubtful; see the notes after them.", "structure": {"cell": {"a": 7.87, "b": 9.044, "c": 10.423, "alpha": 71.35, "beta": 72.39, "gamma": 75.39}, "sites": [["Yb", "2i", 0.2342, 0.1994, 0.4959], ["H", "2i", 0.0243, 0.4545, 0.6262], ["H", "2i", 0.1166, 0.7446, 0.8479], ["H", "2i", 0.0579, 1.0055, 0.1715], ["H", "2i", 0.1007, 0.8864, 0.6146], ["H", "2i", 0.2041, 0.6089, 0.0724], ["H", "2i", 0.1568, 0.1133, 0.9129], ["H", "2i", 0.2042, 0.5129, 0.5275], ["H", "2i", 0.3127, 0.8461, 0.5877], ["H", "2i", 0.3881, 0.2622, 0.0983], ["H", "2i", 0.4632, 0.6652, 0.4928], ["H", "2i", 0.4644, 0.4399, 0.3781], ["H", "2i", 0.5262, 0.6414, 0.1602], ["C", "2i", 0.0654, 0.638, 0.9149], ["C", "2i", 0.0494, 0.4243, 0.1254], ["C", "2i", 0.1144, 0.5626, 0.04], ["C", "2i", 0.1064, 0.3438, 0.2578], ["C", "2i", 0.1806, 0.9497, 0.1113], ["C", "2i", 0.2183, 0.7481, 0.3338], ["C", "2i", 0.2343, 1.0084, 0.9679], ["C", "2i", 0.2846, 0.8167, 0.181], ["C", "2i", 0.389, 0.9303, 0.8919], ["C", "2i", 0.4438, 0.743, 0.1058], ["C", "2i", 0.4388, 0.9863, 0.7362], ["C", "2i", 0.4929, 0.7975, 0.9617], ["O", "2i", 0.0555, 0.794, 0.3896], ["O", "2i", 0.0798, 0.2047, 0.3246], ["O", "2i", 0.1513, 0.4181, 0.5879], ["O", "2i", 0.1854, 0.4161, 0.3034], ["O", "2i", 0.2113, 0.9333, 0.5806], ["O", "2i", 0.3248, 0.6436, 0.3997], ["O", "2i", 0.3562, 0.1186, 0.6798], ["O", "2i", 0.444, 0.1026, 0.3309], ["O", "2i", 0.4933, 0.3299, 0.4298]], "relaxed_in": "r²SCAN+rVV10", "starting_structure": "a measured one from the Crystallography Open Database"}, "values": {"electron_mass_mₑ": "over 50", "electron_masses_by_direction_mₑ": {"at 7° from [1−10]": "over 50", "at 12° from [11−1]": "over 50", "at 16° from [111]": "over 50"}, "electron_mass_within_layers_mₑ": "over 50", "electron_density_of_states_mass_mₑ": 21, "effective_density_of_conduction_states_at_300_K_per_cm3": 2.4e+21, "conduction_bottom_at": "Γ", "distance_to_the_next_conduction_band_of_its_spin_eV": 0.0, "distance_to_the_conduction_bottom_of_the_other_spin_eV": 2.54, "hole_mass_mₑ": 3.5, "hole_masses_by_direction_mₑ": {"at 6° from a": 1.4, "at 17° from the normal to the ac plane": 6.9, "normal to the ab plane": "over 50"}, "hole_mass_within_layers_mₑ": 4.1, "hole_density_of_states_mass_mₑ": 4.7, "effective_density_of_valence_states_at_300_K_per_cm3": 2.5e+20, "valence_top_at": "zone-boundary point k = (0.5, 0.5, 0.5)", "distance_to_the_next_valence_band_of_its_spin_eV": 0.08, "distance_to_the_valence_top_of_the_other_spin_eV": 0.0}, "ground_state": {"method": "r²SCAN+rVV10", "program": "dft", "energy_above_hull_meV_per_atom": 126, "magnetic_order": "ferromagnetic", "kind_of_order_is_decided_in_this_method": false}, "notes_on_the_results": {"notes": ["The conduction band comes within 0.02 eV of its bottom at the zone-boundary point k = (0.5, 0.5, 0.5) too.", "Electrons, whose edge lies at Γ: 2300 mₑ at 7° from [1−10], 3400 at 12° from [11−1] and 4600 at 16° from [111], with a harmonic mean of 3200. Within the layers the mass runs from 2500 mₑ at 24° from [1−10] to 3800 at 3° from the normal to the ab plane, with a harmonic mean of 3000. Their band comes within 0.02 eV of that edge at the zone-boundary point k = (0.5, 0.5, 0.5), where the gap counts as direct. Their density-of-states mass, that of one band with both spins which would hold as many carriers as all their valleys do, is 21.1 mₑ. At the edge's own wavevector, the next band of its spin lies 0.01 eV higher. Among the states within 0.1 eV of the edge, that vertical distance falls to zero. The other spin's edge lies about 2.54 eV higher.", "Holes, whose edge lies at the zone-boundary point k = (0.5, 0.5, 0.5): 1.41 mₑ at 6° from a, 6.88 at 17° from the normal to the ac plane and 660 normal to the ab plane, with a harmonic mean of 3.51. Within the layers the mass runs from 2.08 mₑ at 22° from the normal to the bc plane to 560 at 3° from the normal to the ab plane, with a harmonic mean of 4.14, or 3.99 with the heavier counted as 50. Their density-of-states mass, that of one band with both spins which would hold as many carriers as all their valleys do, is 4.67 mₑ. At the edge's own wavevector, the next band of its spin lies 0.22 eV lower. Among the states within 0.1 eV of the edge, that vertical distance falls to about 0.08 eV. The other spin's edge lies at about the same level.", "HSE06 puts the conduction bottom at zone-boundary point k = (0.5, 0.5, 0), so the electrons' masses may differ from these.", "HSE06 puts the valence top at zone-boundary point k = (0.5, 0.5, 0), so the holes' masses may differ from these.", "The gap of these bands, 0.70 eV, is well under HSE06's, 3.79, so their edges may be other states than the real ones, or have other shapes.", "The remaining notes are on the crystal's structure and ground state.", "Its volume ends 5% smaller than in the measured structure from which it began. The calculation leaves out thermal and zero-point expansion.", "The magnetic order is undecided, since the lowest states are too close to rank with confidence."], "on_the_method": {"known_error": "We have no test on magnets or on bands as narrow as its electrons' and holes', whose masses depend strongly on the functional, and whose real carriers often hop as small polarons."}}, "run_times": {"this_property": ["r²SCAN+rVV10 single point with band energies, 4 runs (68 atoms, 64 k-points, spin-polarised): from 82 s (bands at 46 k-points) to 4.6 min (bands at 320 k-points) on 16 vCPUs (AMD EPYC), summing to 13 min.", "BoltzTraP2, band interpolation and Boltzmann transport (68 atoms, 13 bands, 304 irreducible k-points): 6 s on 4 vCPUs (AMD EPYC).", "Together these used 3.5 vCPU-hours."]}}